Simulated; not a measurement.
{"formula": "Y2InS", "space_group": "R-3m", "property": "optical response and colour of a metal", "method": {"name": "r²SCAN+rVV10", "program": "dft", "known_error": "In our tests on 21 metals, its reflectance near 633 nm missed the measured one by 4 percentage points in the median, but by 19 to 28 in copper, TiN and AuAl₂, and in an earlier test by 38 in VN."}, "notes": ["The spectrum is that of independent particles, without local fields or spin–orbit coupling. The free electrons' damping isn't calculated, but taken as 0.1 eV. The transitions between bands are smeared by 0.1 eV, and their lifetimes, which would smooth peaks and dips, are left out.", "A reflectance is a flat surface's at normal incidence, and the colour is that of its mirror reflection in daylight. They and ε are means over polarisations. The film is free-standing and has that mean ε, and the sunlight is AM1.5G. The sphere is far smaller than the wavelength, and a value for a range is a mean over photon energy.", "The lowest plasmon is taken as the first energy at which ε₁ rises through zero with an ε₂ under 2, or under 5 if that zero is sharp. The strongest peak of energy loss can lie far higher. Over 8 eV ε₁ often grazes zero, so the plasmon can be many eV wide, and another zero could have counted. Its energy hasn't been tested against measurement."], "values": {"unscreened_plasma_energy_of_free_electrons_eV": 3.77, "least_unscreened_plasma_energy_over_polarisations_eV": 3.26, "polarisation_of_plasmon_and_onset": "across c", "lowest_plasmon_eV": 13.1, "interband_onset_eV": null, "reflectance_percent": {"450 nm": 41, "550 nm": 58, "633 nm": 59, "650 nm": 58}, "permittivity_at_633_nm": {"ε1": -4.3, "ε2": 20}, "interband_ε2": {"0.5 eV": 20, "0.75 eV": 19, "1 eV": 25, "1.25 eV": 22, "1.5 eV": 22, "2 eV": 19, "3 eV": 7.4, "5 eV": 7.0}, "plasmonic_quality_−ε1/ε2_at_633_nm": 0.21, "colour_CIELAB": {"L*": 80, "a*": -4, "b*": 14, "C*": 15}, "sunlight_absorbed_by_an_opaque_piece_percent": 46, "daylight_through_a_10_nm_film_percent": 31, "width_of_hyperbolic_range_eV": 0.0, "absorption_of_a_small_sphere_in_water_um2_per_um3": {"400 to 700 nm": 25, "700 to 1350 nm": 5.9}, "mean_interband_ε2_from_800_to_2500_nm": 22}, "structure": {"cell": {"a": 3.833, "c": 23.349}, "sites": [["Y", "6c", 0, 0, 0.2358], ["In", "3a", 0, 0, 0], ["S", "3b", 0, 0, 0.5]], "relaxed_in": "r²SCAN+rVV10", "starting_structure": "a calculated one from the Alexandria database"}, "ground_state": {"method": "r²SCAN+rVV10", "program": "dft", "energy_above_hull_meV_per_atom": 33, "magnetic_order": "none"}, "notes_on_the_results": {"notes": ["The free electrons' plasma energy is 3.77 eV (4.0 across c and 3.3 along c). The plasmon is given for light polarised across c, where the crystal conducts best. That polarisation's ε₁ first rises through zero at 0.76 eV, but with an ε₂ of 25 that is too damped to count as a plasmon. The lowest zero that is sharp, or has little loss, is the plasmon at 13.10 eV.", "Up to 8 eV, the mean ε₂ of the transitions between bands has local peaks of 25 at 1.0 eV and 7.0 at 5.0 eV. For light polarised across c, the ε₂ of the transitions between bands is already over 1 at 0.3 eV, the lowest energy that is looked at, so no onset is given. A clear window, in which it stays under 1 just above the plasmon, is looked for only where the plasmon lies under 5 eV.", "At 633 nm, by axis, ε is −6.9 + 20i across c and 1.0 + 21i along c. Depending on the polarisation, it reflects 61% across c and 54% along c, a contrast of 7 points.", "The absorption of a small sphere of it in water has no strong, clear peak between 0.5 and 5 eV, but rises to 58 μm² per μm³ by 5 eV. The sphere's plasmon needs ε₁ near −3.5 and a small ε₂.", "From 2.84 eV to 4.04 eV, ε₁ is negative for one polarisation and positive for another, and that is the widest of several such stretches. But to count as hyperbolic it has to be larger in size than ε₂ in both, and no such range is 0.05 eV wide. Within that stretch it comes nearest at 3.00 eV, where ε is −1.3 + 7.5i across c and 2.1 + 7.2i along c."]}, "run_times": {"this_property": ["r²SCAN+rVV10 single point with independent-particle optics (4 atoms, 722 k-points, 361-point k-mesh for the optics, 60 bands, k·p interpolation between the k-points): 33 s on 4 vCPUs (AMD EPYC)."]}}